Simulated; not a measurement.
{"formula": "NbRhPt14", "space_group": "P4/mmm", "property": "relaxed structure and formation energy", "method": {"name": "r²SCAN", "program": "our DFT code", "known_error": "On alloys and other crystals with few anions or none in our tests, it missed measured formation enthalpies by 0.05 eV per atom and volumes by 1.5% on average. Its competing phases and elements may have used any of our builds. Put on one zero, their energies agreed within 0.13 meV per atom in nine of ten, but about one magnetic run in fifty ended in another state."}, "notes": ["A learned potential took the relaxation's first steps, and DFT finished it. No distortion of lower symmetry was looked for, except any that an order of spins or orbitals brings, so the crystal may be unstable against one.", "The values with spin–orbit coupling rest on a further run, with no atom moved and the spins started along c. All the others leave it out. In our tests on six compounds, our DFT code and VASP differed by 0.01 eV per atom on average in the coupling's effect on the formation energy.", "The hull is built from a list of measured and predicted phases of these elements, in the same method. Most of those were relaxed by a learned potential and then loosely by DFT, which in a few left the potential's cell as it was.", "In our tests the cohesive energies of 22 transition metals missed by 0.4 eV per atom on average, and a compound carries its elements' errors in proportion.", "The states at the Fermi level are averaged over about 0.1 eV.", "A label such as Pt1 counts that element's sites, in the structure's order.", "The formation energy is relative to bcc Nb, fcc Rh and fcc Pt.", "Our list of phases has no other structure of this formula, so none was compared."], "caution": "Some of these results are doubtful; see the notes after them.", "structure": {"cell": {"a": 5.571, "c": 7.884}, "sites": [["Nb", "1a", 0, 0, 0], ["Rh", "1c", 0.5, 0.5, 0], ["Pt", "1b", 0, 0, 0.5], ["Pt", "1d", 0.5, 0.5, 0.5], ["Pt", "2e", 0, 0.5, 0.5], ["Pt", "2f", 0, 0.5, 0], ["Pt", "8r", 0.2494, 0.2494, 0.2438]], "relaxed_in": "r²SCAN", "before_relaxation": {"source": "a calculated one from the Alexandria database", "space_group": "P4/mmm", "cell": {"a": 5.644, "c": 7.865}, "sites": [["Nb", "1a", 0, 0, 0], ["Rh", "1c", 0.5, 0.5, 0], ["Pt", "1b", 0, 0, 0.5], ["Pt", "1d", 0.5, 0.5, 0.5], ["Pt", "2e", 0, 0.5, 0.5], ["Pt", "2f", 0, 0.5, 0], ["Pt", "8r", 0.2495, 0.2495, 0.2446]]}}, "values": {"formation_energy_eV_per_atom": -0.206, "energy_above_hull_meV_per_atom": 34, "cohesive_energy_eV_per_atom": 5.92, "band_gap_eV": 0.0, "states_at_fermi_level_per_eV_per_atom": 1.31, "unenhanced_sommerfeld_coefficient_mJ_per_K2_per_mol_of_atoms": 3.08, "density_g_per_cm3": 19.87, "volume_Å3_per_atom": 15.29, "magnetic_order": "ferromagnetic", "kind_of_order_is_decided_in_this_method": false, "net_moment_μB_per_formula_unit": 1.08, "formation_energy_with_spin_orbit_eV_per_atom": -0.196, "band_gap_with_spin_orbit_eV": 0.0, "dimensions_of_bonding": 3, "is_polar": false, "nearest_neighbours_Å": {"Nb–Pt": 2.75, "Pt–Pt": 2.75, "Rh–Pt": 2.76}, "neighbours": {"Nb": "12 Pt (8 at 2.75 and 4 at 2.79 Å) [cuboctahedron]", "Rh": "12 Pt (8 at 2.76 and 4 at 2.79 Å) [cuboctahedron]", "Pt1, Pt2 and Pt3": "12 Pt at 2.79 to 2.82 Å [cuboctahedron]", "Pt4": "8 Pt at 2.75 Å, 2 Nb at 2.79 Å and 2 Rh at 2.79 Å [cuboctahedron]", "Pt5": "1 Nb at 2.75 Å, 10 Pt at 2.75 to 2.82 Å and 1 Rh at 2.76 Å [cuboctahedron]"}, "shortest_distances_of_other_pairs_Å": {"Nb–Rh": 3.94}, "lowest_mixture_of_other_formulas": [{"formula": "NbPt8", "space_group": "I4/mmm", "share_of_atoms": 0.562, "formation_energy_eV_per_atom": -0.415, "structure_is_by_analogy": true}, {"formula": "RhPt4", "space_group": "I4/m", "share_of_atoms": 0.312, "formation_energy_eV_per_atom": -0.02, "structure_is_from": "Alexandria"}, {"formula": "Pt", "share_of_atoms": 0.125}], "energy_above_that_mixture_meV_per_atom": 34}, "notes_on_the_results": {"notes": ["The magnetic order is undecided, since the lowest states are too close to rank with confidence. DFT often gives a metal weak moments that the real one lacks, so this one's may not be real.", "Its states at the Fermi level have no value with spin–orbit coupling, since the ground state and the further runs with it and without it don't all have the same net moment, which may or may not be the coupling's doing.", "The moments vanish in a run with spin–orbit coupling, so the magnetic order that is given may exist only without it."]}, "run_times": {"relaxation_and_ground_state": ["The learned potential PET-MAD, first guess at the structure, which DFT may not use (16 atoms): 16 s on 4 vCPUs (AMD EPYC).", "Our DFT code, r²SCAN single point, 5 runs (16 atoms): from 19 s (36 k-points, spin-polarised) to 86 s (192 k-points, spin-polarised, light settings) on 4 vCPUs (Intel Xeon), summing to 3.8 min.", "Our DFT code, r²SCAN single point, 10 runs: from 20 s (16 atoms, 200 k-points, spin-polarised, light settings) to 98 s (32 atoms, 96 k-points, spin-polarised, light settings) on 16 vCPUs (Intel Xeon), summing to 8.0 min.", "Our DFT code, r²SCAN relaxation, 2 runs (16 atoms, 150 k-points, spin-polarised, 4 steps): 43 to 48 s each on 16 vCPUs (Intel Xeon).", "Our DFT code, r²SCAN single point with band energies (16 atoms, 864 k-points, bands at 100 k-points, spin-polarised): 1.8 min on 16 vCPUs (Intel Xeon).", "Our DFT code, r²SCAN single point with density of states (16 atoms, 72 k-points, 576-point k-mesh for the density of states, spin-polarised): 30 s on 16 vCPUs (Intel Xeon).", "Our DFT code, r²SCAN+SOC single point with density of states, 2 runs (16 atoms, 72 k-points, 576-point k-mesh for the density of states): 85 s to 1.7 min each on 16 vCPUs (Intel Xeon).", "Our DFT code, r²SCAN+SOC single point with density of states (16 atoms, 72 k-points, 576-point k-mesh for the density of states): 29 min on 16 vCPUs (Intel Xeon).", "Together these used 12 vCPU-hours."]}}